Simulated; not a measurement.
{"formula": "CaAcReO6", "space_group": "P312", "property": "refractive index and optical absorption", "method": {"name": "r²SCAN by independent particles, moved to HSE06's gap, without excitons, local fields, phonons or spin–orbit coupling", "program": "dft", "known_error": "In our tests on 54 crystals with direct gaps over 1.2 eV, it missed the refractive index measured below the gap by 3% on average, while Abbe numbers were about a quarter too high, and absorption near the edge was often only half the measured."}, "notes": ["If p, d or f levels of Re form a band edge, spin–orbit coupling mixes them, which can brighten a weak or forbidden transition, though not one that parity forbids, and can shrink the spread between polarisations.", "The onsets share the error of HSE06's gap. In our tests on 25 oxides of early transition metals to which it gave 2 to 4 eV, HSE06 missed the measured gap, mostly an edge of absorption, by 0.4 eV on average, and was usually too wide.", "The remaining notes are on the crystal's structure and ground state.", "The gap in r²SCAN is typically 20 to 30% too narrow, by our tests."], "caution": "Some of these results are doubtful; see the notes after them.", "structure": {"cell": {"a": 5.56, "c": 5.141}, "sites": [["Ca", "1a", 0, 0, 0], ["Ac", "1d", "1/3", "2/3", 0.5], ["Re", "1e", "2/3", "1/3", 0], ["O", "6l", 0.3878, 0.058, 0.7909]], "relaxed_in": "r²SCAN", "starting_structure": "a calculated one from the Alexandria database"}, "values": {"refractive_index_at_long_wavelengths": 2.16, "electronic_permittivity": 4.67, "refractive_index_at_589_nm": 2.27, "birefringence_at_long_wavelengths": 0.01, "birefringence_at_589_nm": 0.003, "abbe_number": 14, "onset_of_direct_absorption_at_1_per_μm_eV": 3.64, "onset_above_band_gap_eV": 0.25, "onset_of_direct_absorption_at_10_per_μm_eV": 3.89, "direct_absorption_at_589_nm_per_μm": 0, "efficiency_of_an_ideal_solar_cell_0.5_μm_thick_by_direct_absorption_percent": 0.8}, "ground_state": {"method": "r²SCAN", "program": "dft", "energy_above_hull_meV_per_atom": 50, "magnetic_order": "none"}, "notes_on_the_results": {"notes": ["Every transition is moved up by 0.96 eV, which makes the least direct gap 3.40 eV, as in HSE06. That is also its band gap.", "The transition across r²SCAN's least direct gap, at Γ, is weak: its Kane energy 2|p|²/m is 0.02 eV, as a mean over polarisations (0.00 across c and 0.07 along c). The first transition at that point whose mean Kane energy is 1 eV or more lies 1.37 eV higher.", "Some polarisation reaches 1 per μm at 3.60 eV, and at 3.71 eV all of them do, a spread of 0.12 eV. By axis, it is first reached at 3.71 eV across c and 3.60 eV along c.", "Up to 10 eV, the mean ε₂, smoothed by 0.1 eV, has peaks of 11 at 4.8 eV and 2.4 at 6.2 eV.", "Spin–orbit coupling, which is left out, narrows the least direct gap by 0.09 eV, and may move the onsets by as much."]}, "run_times": {"this_property": ["HSE06 single point with band energies (9 atoms, 80 k-points, bands at 3 k-points): 21 s on 16 vCPUs (AMD EPYC).", "r²SCAN single point with independent-particle optics, 2 runs (9 atoms, 150 k-points): 24 s (1 k-point for the optics, 36 empty bands) and 5.9 min (52 empty bands, k·p interpolation between the k-points) on 4 vCPUs.", "Together these used 31 vCPU-minutes."]}}